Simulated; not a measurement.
{"formula": "Ti2Sb", "space_group": "Pnma", "property": "plasma frequency and Fermi velocity", "method": {"name": "r²SCAN", "program": "The DFT code and BoltzTraP2 26.3.1", "known_error": "In our tests on 28 metals, its plasma frequencies missed the measured ones by 13% in the median and were mostly too high, most of all in the magnets Fe and FeSn, at 1.7 and 2.6 times the measured."}, "notes": ["BoltzTraP2 interpolated the bands from 168 irreducible k-points. The sums over the Fermi surface are at 300 K, without spin–orbit coupling. The plasma frequency is Drude's, unscreened. All electrons are taken to have one mean free path λ, which isn't calculated. Correlations that make electrons heavier are left out."], "values": {"plasma_frequency_eV": 2.66, "rms_fermi_velocity_1e5_m_per_s": 2.66, "resistivity_times_mean_free_path_1e-16_ohm_m2": 19.4, "lowest_plasma_frequency_eV": 2.31, "highest_plasma_frequency_eV": 3.13, "resistivity_times_mean_free_path_along_best_axis_1e-16_ohm_m2": 13.5, "resistivity_times_mean_free_path_along_worst_axis_1e-16_ohm_m2": 25.3}, "structure": {"cell": {"a": 6.974, "b": 3.709, "c": 8.707}, "sites": [["Ti", "4c", 0.0706, 0.25, 0.1877], ["Ti", "4c", 0.1246, 0.25, 0.5707], ["Sb", "4c", 0.2245, 0.25, 0.8761]], "relaxed_in": "r²SCAN", "starting_structure": "a calculated one from the Alexandria database"}, "ground_state": {"method": "r²SCAN", "program": "dft", "energy_above_hull_meV_per_atom": 29, "magnetic_order": "none"}, "notes_on_the_results": {"notes": ["The plasma frequency is 3.13 eV along b, 2.45 along c and 2.31 along a, with a root mean square of 2.66. On their own k-mesh, these sums have 0.71 states per eV and atom at the Fermi level.", "The resistivity times λ is 13.5 × 10⁻¹⁶ Ω m² along b, 24.2 along c and 25.3 along a, with a harmonic mean of 19.4.", "The remaining notes are on the crystal's structure and ground state.", "The crystal lies 29 meV per atom above another structure of this formula, one from our own calculations in space group Cmce."]}, "run_times": {"this_property": ["r²SCAN single point with band energies, 3 runs (12 atoms, 192 k-points): from 11 s (bands at 168 k-points) to 26 s (bands at 320 k-points) on 16 vCPUs (Intel Xeon), summing to 51 s.", "BoltzTraP2, band interpolation and Boltzmann transport, 2 runs (12 atoms): 3 s (10 bands, 69 irreducible k-points) and 3 s (9 bands, 168 irreducible k-points) on 4 vCPUs (AMD EPYC).", "Together these used 14 vCPU-minutes."]}}